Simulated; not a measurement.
{"formula": "YCoP", "space_group": "P6_3/mmc", "property": "magnetic moments under pressure", "method": {"name": "r²SCAN, from cells of slightly less and more volume with the shape and atoms relaxed, at 0 K", "program": "dft", "known_error": "In our tests of r²SCAN on three strongly magnetic metals, the net moment's fall with pressure was within 12% of the measured one in two of them, but three times too small in YFe₂, and in 29 crystals whose d ln m/d ln V was 1 or more, another meta-GGA found no magnetic order in half, and typically differed by a factor of two in the rest."}, "notes": ["The remaining notes are on the crystal's structure and ground state.", "r²SCAN puts the magnetic metals Cr, Fe and Co too low in energy beside many of their compounds, so one that has been made can seem unstable, most of all where that element is among its competing phases.", "r²SCAN can give a metal moments that are too large, or that the real one lacks, and can choose the wrong order."], "structure": {"cell": {"a": 3.79, "c": 8.136}, "sites": [["Y", "2a", 0, 0, 0], ["Co", "2c", "1/3", "2/3", 0.25], ["P", "2d", "1/3", "2/3", 0.75]], "relaxed_in": "r²SCAN", "starting_structure": "a calculated one from the Alexandria database"}, "values": {"log_moment_slope_with_log_volume": 3.32, "hydrostatic_bulk_modulus_GPa": 127}, "ground_state": {"method": "r²SCAN", "program": "dft", "energy_above_hull_meV_per_atom": 165, "magnetic_order": "antiferromagnetic"}, "notes_on_the_results": {"notes": ["With 2% less and more volume (steps of 0.02 in ln V), and the shape and atoms relaxed, in the same magnetic order, the pressure changes by +2.63 and −2.43 GPa, which is a bulk modulus of 127 GPa. Each 1% of volume changes a by 0.23% and c by 0.54%.", "The integral of the spin density's size, which is 0.33 μB per atom, changes by −6.87% when squeezed and by +6.41% when stretched, so d ln m/d ln V is 3.32."]}, "run_times": {"this_property": ["r²SCAN relaxation in a fixed cell, 7 runs (6 atoms, 1,014 k-points, spin-polarised, 1 step): 14 to 21 s each on 16 vCPUs (Intel Xeon), summing to 1.8 min."]}}